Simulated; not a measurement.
{"formula": "K2GeSe3", "space_group": "P-1", "property": "refractive index and optical absorption", "method": {"name": "r²SCAN+rVV10 by independent particles, moved to HSE06's gap, without excitons, local fields, phonons or spin–orbit coupling", "program": "dft", "known_error": "In our tests on 54 crystals with direct gaps over 1.2 eV, it missed the refractive index measured below the gap by 3% on average, while Abbe numbers were about a quarter too high, and absorption near the edge was often only half the measured."}, "notes": ["The onsets share the error of HSE06's gap. In our tests on 150 semiconductors to which it gave 1 to 4 eV, HSE06 missed the measured gap by 0.3 eV on average, and was up to about 1 eV too narrow in ionic ones.", "Coordinates of k are in the reciprocal axes of the conventional cell.", "The remaining notes are on the crystal's structure and ground state.", "The gap in r²SCAN+rVV10 is typically 20 to 30% too narrow, by our tests."], "values": {"refractive_index_at_long_wavelengths": 2.13, "electronic_permittivity": 4.54, "refractive_index_at_589_nm": 2.26, "refractive_index_at_589_nm_by_polarisation": {"at 22° from a": 2.18, "at 37° from b": 2.29, "at 43° from c": 2.3}, "birefringence_at_long_wavelengths": 0.112, "birefringence_at_589_nm": 0.123, "abbe_number": 9.8, "onset_of_direct_absorption_at_1_per_μm_eV": 2.86, "onset_above_band_gap_eV": 0.2, "onset_of_direct_absorption_at_10_per_μm_eV": 3.31, "direct_absorption_at_589_nm_per_μm": 0, "efficiency_of_an_ideal_solar_cell_0.5_μm_thick_by_direct_absorption_percent": 6.1}, "structure": {"cell": {"a": 6.811, "b": 7.371, "c": 8.497, "alpha": 74.47, "beta": 72.64, "gamma": 66.77}, "sites": [["K", "2i", 0.1004, 0.2023, 0.1176], ["K", "2i", 0.3563, 0.5368, 0.3146], ["Ge", "2i", 0.3594, 0.0596, 0.6872], ["Se", "2i", 0.1564, 0.3874, 0.716], ["Se", "2i", 0.2761, 0.9552, 0.4705], ["Se", "2i", 0.3708, 0.8132, 0.921]], "relaxed_in": "r²SCAN+rVV10", "starting_structure": "a calculated one from the Materials Project"}, "ground_state": {"method": "r²SCAN+rVV10", "program": "dft", "energy_above_hull_meV_per_atom": 0, "magnetic_order": "none"}, "notes_on_the_results": {"notes": ["Every transition is moved up by 0.64 eV, which makes the least direct gap 2.77 eV, as in HSE06. The band gap in HSE06 is 2.67 eV, and without phonons nothing is absorbed between the two.", "The transition across r²SCAN+rVV10's least direct gap, at a point near k = (0.04, 0.47, −0.05), is weak: its Kane energy 2|p|²/m is 0.02 eV, as a mean over polarisations. The first transition at that point whose mean Kane energy is 1 eV or more lies 2.42 eV higher.", "Some polarisation reaches 1 per μm at 2.79 eV, and at 2.94 eV all of them do, a spread of 0.15 eV. The first polarisation lies at 49° from a and the last at 42° from c, 67° apart.", "Up to 10 eV, the mean ε₂, smoothed, has peaks of 4.3 at 4.6 eV, 8.1 at 6.7 eV and 6.5 at 8.0 eV.", "Sunlight (AM1.5G) offers 4.3 mA/cm² above the band gap of 2.67 eV, of which a film 500 nm thick on a mirror, with no reflection at its front, absorbs 2.8 by direct transitions. With only the radiative loss of a perfect absorber with that gap, a film's efficiency would be 6.1%."]}, "run_times": {"this_property": ["HSE06 single point with band energies (12 atoms, 36 k-points, bands at 9 k-points): 18 s on 32 vCPUs (AMD EPYC).", "r²SCAN+rVV10 single point with independent-particle optics, 2 runs (12 atoms, 48 k-points): 19 s (1 k-point for the optics, 24 empty bands) and 3.9 min (65 empty bands) on 16 vCPUs (AMD EPYC).", "Together these used 78 vCPU-minutes."]}}